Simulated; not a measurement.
{"formula": "Sc6PdAl3", "space_group": "P2_1/m", "property": "plasma frequency and Fermi velocity", "method": {"name": "r²SCAN", "program": "The DFT code and BoltzTraP2 26.3.1", "known_error": "In our tests on 28 metals, its plasma frequencies missed the measured ones by 13% in the median and were mostly too high, most of all in the magnets Fe and FeSn, at 1.7 and 2.6 times the measured."}, "notes": ["BoltzTraP2 interpolated the bands from 1045 irreducible k-points. The sums over the Fermi surface are at 300 K, without spin–orbit coupling. The plasma frequency is Drude's, unscreened. All electrons are taken to have one mean free path λ, which isn't calculated. Correlations that make electrons heavier are left out.", "These are the figures of the magnetic order that is given, and can change much with that order."], "caution": "The crystal's structure or ground state is in some doubt; see the notes after the results.", "structure": {"cell": {"a": 8.342, "b": 4.837, "c": 10.595, "beta": 109.75}, "sites": [["Sc", "2e", 0.0404, 0.25, 0.42], ["Sc", "2e", 0.2587, 0.25, 0.0035], ["Sc", "2e", 0.361, 0.25, 0.3386], ["Sc", "2e", 0.4025, 0.25, 0.6355], ["Sc", "2e", 0.6571, 0.25, 0.1946], ["Sc", "2e", 0.8319, 0.25, 0.8341], ["Pd", "2e", 0.5484, 0.25, 0.9112], ["Al", "2e", 0.1022, 0.25, 0.716], ["Al", "2e", 0.7298, 0.25, 0.5275], ["Al", "2e", 0.9736, 0.25, 0.1269]], "relaxed_in": "r²SCAN", "starting_structure": "a calculated one from the Alexandria database"}, "values": {"plasma_frequency_eV": 1.71, "rms_fermi_velocity_1e5_m_per_s": 1.62, "resistivity_times_mean_free_path_1e-16_ohm_m2": 29.8, "lowest_plasma_frequency_eV": 1.36, "highest_plasma_frequency_eV": 2.07, "resistivity_times_mean_free_path_along_best_axis_1e-16_ohm_m2": 20.6, "resistivity_times_mean_free_path_along_worst_axis_1e-16_ohm_m2": 47.7, "spin_polarisation_of_current_percent": -1}, "ground_state": {"method": "r²SCAN", "program": "dft", "energy_above_hull_meV_per_atom": 56, "magnetic_order": "ferromagnetic", "kind_of_order_is_decided_in_this_method": false}, "notes_on_the_results": {"notes": ["The plasma frequency is 2.07 eV along b, 1.64 at 9° from a and 1.36 at 9° from the normal to the ab plane, with a root mean square of 1.71.", "The resistivity times λ is 20.6 × 10⁻¹⁶ Ω m² along b, 32.0 at 9° from the normal to the bc plane and 47.7 at 9° from c, with a harmonic mean of 29.8.", "The mean plasma frequency is 1.21 eV for the majority spin and 1.22 eV for the minority spin, which add in squares. In these sums the two spins have 0.46 and 0.40 states per eV and atom, with root-mean-square velocities of 1.55 and 1.69 × 10⁵ m/s. With one relaxation time, the current's spin polarisation is 1%, in favour of the minority spin.", "The remaining notes are on the crystal's structure and ground state.", "The magnetic order is undecided, since the lowest states are too close to rank with confidence. DFT often gives a metal weak moments that the real one lacks, so this one's may not be real."]}, "run_times": {"this_property": ["r²SCAN single point with band energies, 9 runs (20 atoms, 240 k-points, spin-polarised): from 41 s (bands at 59 k-points) to 3.5 min (bands at 349 k-points) on 16 vCPUs, summing to 15 min.", "BoltzTraP2, band interpolation and Boltzmann transport, 4 runs (20 atoms): from 4 s (22 bands, 59 irreducible k-points) to 8 s (23 bands, 1,045 irreducible k-points) on 4 vCPUs, summing to 20 s.", "Together these used 4.1 vCPU-hours."]}}